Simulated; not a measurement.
{"formula": "Ag2ZnSiSe4", "space_group": "I-4", "property": "point defect", "of": {"defect": "N on Se's site"}, "method": {"name": "HSE06 supercell at one k-point, with the atoms held where r²SCAN left them after a search in PBEsol, and corrected for its size", "program": "VASP 6.6.1, with our DFT code for the band gap and the permittivities, and pydefect 0.10.1 for the correction", "known_error": "Only two deep acceptors' levels were checked, which were 0.06 and 0.13 eV deeper than measured."}, "notes": ["Charges from +1 to −1 were calculated, in a supercell of 48 atoms whose images lie 10.9 Å apart. There, at one mean-value k-point, away from Γ, VASP relaxed seven defect structures with PBEsol, and then, with r²SCAN, the best at each charge that the defect held. A relaxation stops, often at its first step in the second functional, once it is predicted to gain under 4 meV more in the first or 8 meV in the second, and that gain is counted. One that runs out of steps may have up to 50 meV left. The size correction (after Kumagai and Oba) uses a static permittivity of 9.5 to 10.0 by axis.", "Only the nearest neighbours are listed, so longer bonds may be left out.", "A shallow level's depth isn't the hybrid's own, since the model takes its mass and permittivity from the study in r²SCAN.", "The remaining notes are on the crystal's structure and ground state.", "r²SCAN puts Cu's and Ag's filled d levels too high, so such a compound's gap is typically 0.6 to 1.1 eV too narrow, and can close."], "caution": "Some of these results are doubtful; see the notes after them.", "structure": {"cell": {"a": 5.981, "c": 10.79}, "sites": [["Ag", "2a", 0, 0, 0], ["Ag", "2c", 0, 0.5, 0.25], ["Zn", "2b", 0, 0, 0.5], ["Si", "2d", 0, 0.5, 0.75], ["Se", "8g", 0.2096, 0.2645, 0.6295]], "relaxed_in": "r²SCAN", "starting_structure": "a calculated one, made by putting other elements into a structure from the Materials Project or the Crystallography Open Database and relaxing it with the learned potential PET-OMat"}, "values": {"host_band_gap_eV": 1.97, "stable_charges": [0, -1], "transition_levels": [{"charges": "0/-1", "above_valence_band_eV": 0.09, "below_conduction_band_eV": 1.88, "kind": "shallow acceptor"}]}, "ground_state": {"method": "r²SCAN", "program": "our DFT code", "energy_above_hull_meV_per_atom": 6, "magnetic_order": "none"}, "notes_on_the_results": {"notes": ["VASP then ran HSE06 on four of the defect's structures and on the perfect cell, with the atoms held. Those are the states that were stable in r²SCAN or might become so, and the hybrid hasn't tested any other charge. The valence-band top is the perfect cell's highest level, moved by r²SCAN's step from its k-point to the true top, and the gap of 2.0 eV is HSE06's by our DFT code.", "As the Fermi level rises through the gap, the defect's charge goes from 0 to −1. (0/−1) is shallow: no deeper state of its hole was found, and a hydrogen-like model with a calculated band mass of 0.65 free-electron masses binds it by roughly 0.092 eV. No positive state was found to be stable in the gap (though the crossing (+1/−1) lies only 0.02 eV inside the valence band).", "Counting from the valence-band top, the study from r²SCAN's energies, in the same gap, has (0/−1) shallow, about 0.092 eV from the valence-band top by a hydrogen-like model.", "At a charge of −1, it has 1 Si at 1.67 Å, 1 Zn at 1.94 Å and 2 Ag at 2.24 to 2.29 Å, where Se had 1 Si at 2.29 Å, 1 Zn at 2.45 Å and 2 Ag at 2.64 to 2.69 Å, and lies 0.4 Å off the site.", "At a charge of 0, HSE06 leaves a force of 1.1 eV/Å, net of any in the perfect cell, on an atom of a localised state that misses being stable by 0.04 eV, so that state might gain up to some tenths of an eV by relaxing.", "These further numbers aren't settled. Another state at a charge of 0 isn't counted, since some of the charge is in a band. If it is counted, then by HSE06's own states, at +1, 0 and −1, (0/−1) lies 0.24 eV above the valence-band top. The energy of so spread a hole depends on the cell. At its one k-point, the perfect crystal's highest filled level lies 0.03 eV below the valence-band top, and the hole gains up to 0.11 eV by exchange with itself."]}, "run_times": {"this_property": ["Our DFT code, r²SCAN single point (8 atoms, 4×4×4 k-mesh): 10 s on 4 vCPUs (AMD EPYC).", "Our DFT code, HSE06 single point with band energies (8 atoms, 75 k-points, bands at 2 k-points): 57 s on 16 vCPUs (AMD EPYC).", "Our DFT code, r²SCAN single point with band energies (8 atoms, 5×5×5 k-mesh, bands at 4 k-points): 11 s on 4 vCPUs (AMD EPYC).", "Our DFT code, r²SCAN DFPT Γ-point phonons, permittivity and Born charges with their ground state (8 atoms, 128 k-points, further k-points of its own for the field's response): 70 s on 16 vCPUs (AMD EPYC).", "pydefect, finite-size charge corrections, 11 runs: 2 to 3 s each on 4 vCPUs (AMD EPYC), summing to 23 s.", "Its runs, timed or not, include those on the perfect crystal, and the semilocal search for the defect's structures."]}}